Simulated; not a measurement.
{"material": "amorphous SiO₂/largely crystalline HfO₂ with an oxide layer of 75% Tl and 25% Al", "family": "dipole layers between amorphous silica and largely crystalline hafnia", "design": {"dopant": "Al", "codopant": "Tl", "share": 75}, "added_cations_1e14_per_cm2": {"Al": 1.81, "Tl": 5.44}, "method": "Learned potentials made this structure. NEP89 quenched the two films, and PET-MAD relaxed them, and then, with every mass set to 25 u, melted the middle of the stack at 5000 K, held it at 3200 K for 4.5 ps, cooled it to 1400 K in 9 ps and then to 100 K, and relaxed it. r²SCAN at 500 eV (PAW, Γ point, dipole correction) then relaxed it for up to 12 steps, towards 0.12 eV/Å. Atoms tagged 0 stayed where the potentials put them, and those tagged 2 moved as one body. The undoped stacks' and crystalline oxides' values were calculated beforehand in the DFT code, with the same PAW files. A threshold shift is the vacuum step of a blank, which is the same stack with a layer of HfO₂, less this stack's.", "check_against_measurements": "This method missed its check: for six elements, differences between mean shifts were 0.32 V off, where 0.25 was allowed and predicting no change gives 0.44. That supports a large change's direction, and not its size. The other quantities are unchecked. Measured with Al alone, in other stacks: +40 mV for each 10¹⁴/cm² (Suarez-Segovia et al., IEEE Electron Device Letters), and +0.12 V for 0.56 nm of its oxide (Zheng et al., IEEE Transactions on Electron Devices, 2022). No measured shift was compared for Tl.", "limits": "There is no silicon channel, gate metal or fixed charge, and the layer was put at the interface by hand. The potentials have no explicit long-range electrostatics. PET-MAD's energies favour large dipoles more than r²SCAN's do, so it probably exaggerates differences between layers. The slab's free faces can set its gap. The melt's height is fixed by an assumed volume for each oxide, which the added thickness mostly repeats.", "note": "This is one small glass. Its step scatters from glass to glass by 0.6 to 1.2 V, depending on the layer, so only the mean of many is a prediction. A state's shares are as the DFT code divides it among the atoms, and another division would give other shares.", "zero_of_the_shifts": "The blank only adds HfO₂ to HfO₂, which should shift nothing, yet its vacuum step lies 0.26 ± 0.05 V from that of the stack with no layer, for an unknown cause. So the zero of these shifts is unsure by about that much, and those from the blank were mostly more negative than the measured ones.", "threshold_shift_of_all_cells_V": {"mean": -1.077, "standard_error": 0.091, "cells": 123, "mean_from_the_stack_with_no_layer": -0.815}, "r2SCAN": {"vacuum_step_hafnia_less_silica_eV": -0.632, "slab_gap_eV": 3.455, "highest_filled_state_shares": {"Si": 0.04, "O": 0.64, "Hf": 0.01, "Al": 0.0, "Tl": 0.31}, "lowest_empty_state_shares": {"Si": 0.02, "O": 0.29, "Hf": 0.04, "Al": 0.0, "Tl": 0.64}, "threshold_shift_V": -1.146, "largest_force_left_eV_per_angstrom": 0.116, "dopants": {"Al": {"effective_coordination_number": 4.33, "oxygen_bond_angstrom": 1.819, "share_of_its_oxygens_on_Si": 0.29, "share_of_its_oxygens_on_Hf": 0.71}, "Tl": {"effective_coordination_number": 3.77, "oxygen_bond_angstrom": 2.696, "share_of_its_oxygens_on_Si": 0.62, "share_of_its_oxygens_on_Hf": 0.58}}, "Si_O_Si_bridges": 43, "oxygens_on_one_Si": 10, "O_O_bonds": 0}, "structure_from_the_learned_potentials": {"cell_angstrom": [10.5, 10.5, 29.0], "elements": "Si O O Si O O O O O O O O O O Si O O O O Si O Si O Si O O O Si O O Si O Si Si O O O O O Si O O Si Si Si Si Si O O O O O O Si Si O O O Si Si Si Si O O O O O O Si Si O O O O O Hf O O Hf Hf O O O Hf Hf O Hf O Hf O O Hf O O O O O O O O O O Hf Hf O Hf O Hf Hf Hf O O Hf O O O O O O O O Hf O O O O O O Hf O O Hf O Hf Hf O Hf O Hf Hf Hf O O O Al Tl Tl Tl O O Tl O Tl O Al O Tl O", "tags": "01100000110010110111111101010010011001101110101111100110110000110000011012222112121222122211122222122121112111112111221112112121122211112221212211111111111111", "positions_angstrom": [[5.218, 5.362, 7.963], [1.348, 6.505, 11.668], [8.393, 3.698, 9.384], [4.324, 3.213, 6.074], [1.137, 1.319, 5.89], [6.629, 0.207, 6.092], [0.399, 10.289, 8.044], [4.559, 6.758, 7.404], [2.423, 5.332, 9.553], [2.335, 8.482, 14.645], [2.836, 3.386, 5.432], [2.194, 7.564, 6.62], [0.731, 8.203, 9.991], [7.838, 1.337, 8.209], [2.074, 3.75, 9.135], [9.732, 5.956, 9.992], [4.456, 1.588, 6.203], [5.486, 8.709, 10.128], [4.861, 8.514, 12.793], [8.914, 10.489, 10.94], [5.278, 5.056, 9.558], [4.438, 9.805, 9.434], [3.835, 0.182, 10.595], [3.994, 3.871, 13.045], [0.028, 6.51, 5.471], [7.887, 9.647, 11.902], [10.154, 7.907, 7.625], [0.046, 7.02, 10.89], [5.563, 3.87, 5.198], [4.366, 4.037, 7.496], [4.9, 3.576, 10.219], [4.326, 9.26, 6.251], [7.028, 4.199, 5.9], [9.664, 4.646, 9.052], [9.484, 7.552, 11.954], [3.38, 8.829, 8.616], [7.637, 2.713, 6.108], [6.807, 7.207, 11.798], [4.443, 4.569, 14.402], [1.472, 2.885, 6.168], [4.039, 6.739, 11.187], [8.126, 8.198, 13.995], [8.036, 8.11, 12.389], [0.607, 7.782, 6.302], [2.71, 5.832, 11.112], [0.201, 0.11, 6.422], [8.769, 7.496, 15.304], [6.014, 2.563, 9.656], [9.056, 9.509, 9.627], [2.037, 3.64, 15.297], [3.376, 2.375, 13.437], [1.792, 2.91, 7.76], [9.182, 0.542, 6.111], [5.295, 7.766, 11.426], [7.59, 2.282, 9.472], [9.522, 5.233, 7.521], [5.11, 3.636, 11.841], [3.368, 3.059, 9.87], [10.381, 8.952, 8.857], [7.81, 1.194, 6.608], [5.103, 0.162, 6.644], [3.623, 8.076, 7.19], [0.464, 3.748, 9.587], [8.099, 1.403, 10.725], [5.194, 0.178, 8.252], [0.514, 9.245, 5.587], [6.644, 5.122, 7.195], [0.252, 3.848, 5.695], [9.777, 5.136, 5.934], [2.851, 2.278, 15.004], [2.827, 4.623, 12.18], [8.309, 4.967, 5.212], [0.033, 9.867, 20.1], [5.427, 8.494, 21.977], [5.428, 5.775, 21.793], [1.93, 7.03, 23.375], [1.929, 5.776, 21.793], [4.067, 2.3, 16.133], [5.073, 8.595, 18.95], [5.425, 1.774, 23.366], [3.809, 6.688, 15.912], [3.675, 0.481, 23.731], [4.208, 1.998, 19.723], [7.176, 9.612, 22.263], [0.177, 4.367, 22.281], [1.924, 3.25, 21.984], [1.656, 7.731, 16.358], [7.173, 2.922, 23.801], [8.924, 1.774, 23.369], [8.926, 3.253, 21.988], [7.854, 6.221, 15.695], [3.47, 4.726, 16.398], [6.62, 9.529, 20.041], [7.176, 8.176, 23.797], [1.92, 0.526, 21.78], [8.931, 5.781, 21.799], [8.923, 0.528, 21.78], [1.929, 8.496, 21.977], [1.315, 7.518, 19.413], [0.174, 2.921, 23.802], [5.425, 0.524, 21.779], [5.288, 10.478, 18.039], [3.676, 4.364, 22.273], [2.312, 2.482, 19.471], [5.064, 4.555, 17.667], [5.823, 0.956, 19.77], [3.678, 8.178, 23.796], [2.082, 5.745, 19.383], [4.229, 8.172, 14.658], [9.288, 1.098, 19.778], [3.966, 6.856, 19.395], [3.58, 4.465, 20.209], [5.428, 7.028, 23.376], [4.77, 9.816, 15.452], [3.148, 8.88, 17.554], [2.251, 0.795, 18.301], [7.173, 0.48, 23.736], [3.68, 5.733, 23.748], [3.683, 9.519, 20.141], [8.971, 0.168, 18.078], [8.438, 5.111, 17.912], [3.678, 9.613, 22.259], [7.182, 4.815, 20.191], [0.545, 9.076, 17.415], [7.178, 5.733, 23.753], [2.185, 0.848, 15.324], [8.928, 8.499, 21.985], [1.822, 5.951, 17.242], [9.0, 5.672, 19.709], [5.427, 3.249, 21.982], [0.185, 5.734, 23.756], [1.923, 1.774, 23.368], [0.295, 2.257, 19.692], [5.334, 5.36, 19.462], [3.692, 0.331, 16.812], [8.89, 7.479, 18.894], [0.178, 9.615, 22.261], [0.172, 0.48, 23.736], [8.93, 7.031, 23.381], [1.82, 9.405, 19.226], [7.176, 4.367, 22.278], [7.466, 1.979, 19.628], [3.674, 2.922, 23.797], [0.182, 8.177, 23.795], [9.383, 8.974, 18.053], [6.93, 3.217, 16.759], [10.174, 4.458, 16.082], [0.073, 2.648, 12.293], [2.372, 3.839, 18.107], [10.3, 0.406, 11.597], [2.046, 9.873, 12.173], [10.369, 7.224, 15.36], [10.176, 0.744, 15.888], [0.288, 4.877, 20.052], [7.749, 6.726, 17.439], [6.266, 7.007, 18.365], [5.486, 0.681, 12.469], [8.38, 8.389, 16.649]]}, "structure_after_r2SCAN": {"cell_angstrom": [10.5, 10.5, 29.0], "elements": "Si O O Si O O O O O O O O O O Si O O O O Si O Si O Si O O O Si O O Si O Si Si O O O O O Si O O Si Si Si Si Si O O O O O O Si Si O O O Si Si Si Si O O O O O O Si Si O O O O O Hf O O Hf Hf O O O Hf Hf O Hf O Hf O O Hf O O O O O O O O O O Hf Hf O Hf O Hf Hf Hf O O Hf O O O O O O O O Hf O O O O O O Hf O O Hf O Hf Hf O Hf O Hf Hf Hf O O O Al Tl Tl Tl O O Tl O Tl O Al O Tl O", "tags": "01100000110010110111111101010010011001101110101111100110110000110000011012222112121222122211122222122121112111112111221112112121122211112221212211111111111111", "positions_angstrom": [[5.218, 5.362, 7.963], [1.259, 6.488, 11.677], [8.344, 3.699, 9.375], [4.324, 3.213, 6.074], [1.137, 1.319, 5.89], [6.629, 0.207, 6.092], [0.399, 10.289, 8.044], [4.559, 6.758, 7.404], [2.327, 5.332, 9.509], [1.894, 8.335, 14.568], [2.836, 3.386, 5.432], [2.194, 7.564, 6.62], [0.691, 8.198, 10.011], [7.838, 1.337, 8.209], [2.019, 3.74, 9.141], [9.688, 5.945, 9.986], [4.456, 1.588, 6.203], [5.41, 8.71, 10.158], [4.679, 8.427, 12.8], [8.848, 10.463, 10.94], [5.253, 5.038, 9.558], [4.412, 9.826, 9.442], [3.813, 0.229, 10.584], [3.802, 3.783, 13.0], [0.028, 6.51, 5.471], [7.778, 9.613, 11.843], [10.154, 7.907, 7.625], [-0.033, 7.02, 10.898], [5.563, 3.87, 5.198], [4.366, 4.037, 7.496], [4.853, 3.56, 10.223], [4.326, 9.26, 6.251], [7.028, 4.199, 5.9], [9.626, 4.635, 9.052], [9.369, 7.538, 11.93], [3.38, 8.829, 8.616], [7.637, 2.713, 6.108], [6.682, 7.165, 11.753], [4.158, 4.468, 14.388], [1.472, 2.885, 6.168], [3.936, 6.698, 11.133], [7.909, 8.158, 13.942], [7.901, 8.074, 12.344], [0.607, 7.782, 6.302], [2.6, 5.81, 11.075], [0.201, 0.11, 6.422], [8.36, 7.363, 15.272], [5.98, 2.556, 9.665], [9.044, 9.516, 9.607], [1.657, 3.546, 15.098], [3.137, 2.29, 13.329], [1.792, 2.91, 7.76], [9.182, 0.542, 6.111], [5.171, 7.735, 11.425], [7.551, 2.277, 9.47], [9.522, 5.233, 7.521], [4.992, 3.585, 11.855], [3.323, 3.064, 9.852], [10.381, 8.952, 8.857], [7.81, 1.194, 6.608], [5.103, 0.162, 6.644], [3.623, 8.076, 7.19], [0.407, 3.709, 9.573], [8.068, 1.399, 10.719], [5.194, 0.178, 8.252], [0.514, 9.245, 5.587], [6.644, 5.122, 7.195], [0.252, 3.848, 5.695], [9.777, 5.136, 5.934], [2.49, 2.188, 14.856], [2.686, 4.562, 12.093], [8.309, 4.967, 5.212], [-0.533, 9.714, 19.986], [4.876, 8.366, 21.891], [4.877, 5.647, 21.707], [1.379, 6.902, 23.288], [1.378, 5.648, 21.707], [3.621, 2.19, 16.062], [4.52, 8.488, 18.838], [4.874, 1.646, 23.28], [3.359, 6.577, 15.868], [3.124, 0.353, 23.645], [3.586, 1.823, 19.735], [6.625, 9.484, 22.177], [-0.374, 4.239, 22.194], [1.373, 3.121, 21.898], [1.215, 7.605, 16.307], [6.622, 2.794, 23.714], [8.373, 1.646, 23.283], [8.376, 3.125, 21.902], [7.34, 6.153, 15.593], [3.019, 4.593, 16.336], [6.063, 9.432, 19.945], [6.625, 8.048, 23.71], [1.369, 0.398, 21.693], [8.38, 5.652, 21.713], [8.372, 0.399, 21.694], [1.378, 8.368, 21.89], [0.813, 7.42, 19.216], [-0.377, 2.793, 23.716], [4.874, 0.395, 21.693], [4.734, 10.415, 17.956], [3.126, 4.236, 22.187], [1.743, 2.369, 19.372], [4.56, 4.421, 17.63], [5.25, 0.848, 19.697], [3.127, 8.05, 23.709], [1.556, 5.637, 19.303], [3.793, 8.012, 14.577], [8.71, 0.968, 19.688], [3.439, 6.76, 19.34], [3.038, 4.351, 20.104], [4.876, 6.9, 23.289], [4.28, 9.65, 15.395], [2.663, 8.777, 17.494], [1.707, 0.681, 18.166], [6.622, 0.352, 23.65], [3.129, 5.605, 23.662], [3.143, 9.401, 20.057], [8.461, 0.061, 17.972], [7.912, 5.024, 17.819], [3.127, 9.485, 22.173], [6.644, 4.715, 20.106], [0.057, 8.986, 17.297], [6.627, 5.605, 23.667], [1.786, 0.761, 15.108], [8.377, 8.371, 21.899], [1.374, 5.806, 17.155], [8.461, 5.57, 19.624], [4.876, 3.12, 21.895], [-0.366, 5.606, 23.67], [1.372, 1.646, 23.281], [-0.264, 2.098, 19.624], [4.807, 5.27, 19.401], [3.173, 0.218, 16.708], [8.359, 7.384, 18.848], [-0.372, 9.486, 22.175], [-0.379, 0.352, 23.65], [8.379, 6.903, 23.295], [1.292, 9.329, 19.151], [6.625, 4.239, 22.192], [6.897, 1.866, 19.539], [3.124, 2.794, 23.71], [-0.369, 8.049, 23.709], [8.914, 8.869, 18.025], [6.459, 3.109, 16.688], [9.812, 4.317, 16.139], [-0.22, 2.698, 12.3], [1.845, 3.679, 17.973], [10.205, 0.374, 11.656], [1.942, 9.964, 12.222], [9.939, 7.003, 15.375], [9.714, 0.523, 15.775], [-0.242, 4.775, 19.939], [7.235, 6.641, 17.355], [5.732, 6.91, 18.262], [5.363, 0.597, 12.578], [7.952, 8.267, 16.596]]}, "run_times": ["melt and quench of 2 cells with the learned potential PET-MAD, 64 runs (158 atoms): 2,006 to 5,754 s each on 4 vCPUs (AMD EPYC, Intel Xeon).", "r²SCAN relaxation, 123 runs (158 atoms): 98 to 1,261 s each on 16 vCPUs (AMD EPYC, Intel Xeon).", "HSE06 single point, 4 runs (158 atoms): 378 to 661 s each on 16 vCPUs (AMD EPYC, Intel Xeon)."]}